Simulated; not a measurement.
{"formula": "C3H6N4O3", "space_group": "C2/c", "property": "spin–orbit splittings at the band edges", "method": {"name": "r²SCAN with spin–orbit coupling", "program": "dft", "known_error": "In our tests on 11 semiconductors with no atom heavier than tellurium, r²SCAN's split-off energies were typically 5% under the measured ones (in Carrier and Wei, arXiv:cond-mat/0403409), while its gaps are usually too narrow, and its spin splittings have had only one test against measurement (Sakano et al., arXiv:1205.3005)."}, "notes": ["The bands, and so the gap, were made self-consistent with spin–orbit coupling, with no atom moved.", "The crystal has an inversion, which with time reversal keeps every level twofold, so no band's spins are split.", "Coordinates of k are in the reciprocal axes of the conventional cell.", "The remaining notes are on the crystal's structure and ground state.", "In a crystal of molecules, the gap in r²SCAN+rVV10 was typically 35 to 45% narrower than by G₀W₀ in our tests."], "structure": {"cell": {"a": 7.021, "b": 7.061, "c": 20.921, "beta": 92.83}, "sites": [["C", "8f", 0.0068, 0.2005, 0.1256], ["C", "8f", 0.0907, 0.0877, 0.9373], ["C", "8f", 0.168, 0.4141, 0.2054], ["H", "8f", 0.0256, 0.4289, 0.6354], ["H", "8f", 0.1442, 0.057, 0.6216], ["H", "8f", 0.1356, 0.3041, 0.7005], ["H", "8f", 0.1799, 0.4197, 0.0015], ["H", "8f", 0.1889, 0.1267, 0.2018], ["H", "8f", 0.2707, 0.1341, 0.4574], ["O", "8f", 0.0498, 0.2573, 0.9448], ["O", "8f", 0.1068, 0.3137, 0.3992], ["O", "8f", 0.2334, 0.0869, 0.7432], ["N", "8f", 0.0241, 0.0145, 0.1069], ["N", "8f", 0.1, 0.4285, 0.6782], ["N", "8f", 0.1327, 0.2408, 0.1763], ["N", "8f", 0.2351, 0.0008, 0.9679]], "relaxed_in": "r²SCAN+rVV10", "starting_structure": "a measured one from the Crystallography Open Database"}, "values": {"r²SCAN_gap_without_the_coupling_eV": 4.81, "r²SCAN_gap_with_the_coupling_eV": 4.81, "valence_top_at": "near k = (0.92, 0, −0.5)", "conduction_bottom_at": "near k = (0.92, 0, −0.5)", "valence_spin_splitting_meV": 0, "valence_spin_splitting_coefficient_α_eV_Å": 0, "conduction_spin_splitting_meV": 0, "conduction_spin_splitting_coefficient_α_eV_Å": 0}, "ground_state": {"method": "r²SCAN+rVV10", "program": "dft", "energy_above_hull_meV_per_atom": 5, "magnetic_order": "none"}, "notes_on_the_results": {"notes": ["Without the coupling, neither edge is a threefold level that lies clear of the other bands, so no split-off energy is given.", "The remaining notes are on the crystal's structure and ground state.", "Its volume ends 7% smaller than in the measured structure from which it began. The calculation leaves out thermal and zero-point expansion."]}, "run_times": {"this_property": ["r²SCAN single point, 2 runs (64 atoms): 6 s (25 k-points) and 11 s (100 k-points) on 16 vCPUs.", "r²SCAN single point with band energies, 3 runs (64 atoms, 25 k-points): from 13 s (bands at 45 k-points) to 20 s (bands at 54 k-points) on 16 vCPUs, summing to 48 s.", "r²SCAN+SOC single point with band energies (64 atoms, 25 k-points, with a search for the band edges over many further k-points): 19 s on 16 vCPUs (AMD EPYC).", "Together these used 22 vCPU-minutes."]}}